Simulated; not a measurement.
{"formula": "C14H28N2O6", "space_group": "P-1", "property": "effective masses", "method": {"name": "r²SCAN+rVV10 without spin–orbit coupling or phonons, as the bare bands' conductivity masses, averaged over each edge's carriers at 300 K", "program": "The DFT code and BoltzTraP2 26.3.1"}, "notes": ["A carrier's mass is the harmonic mean over directions.", "The distance to the next band is the least at one k-point, among the states within 0.1 eV of the edge.", "A density-of-states mass gives the effective density of states at 300 K, and can lie under the conductivity mass where a band isn't parabolic.", "Values are capped at 50 mₑ. A heavier mass is only rough, and the interpolation's noise can make it far too light.", "Coordinates of k are in the reciprocal axes of the conventional cell.", "The remaining notes are on the crystal's structure and ground state.", "In a crystal of molecules, the gap in r²SCAN+rVV10 was typically 35 to 45% narrower than by G₀W₀ in our tests."], "values": {"electron_mass_mₑ": 27, "electron_masses_by_direction_mₑ": {"at 16° from [10−1]": 18, "at 18° from b": 25, "at 24° from [1−11]": "over 50"}, "electron_density_of_states_mass_mₑ": 17, "effective_density_of_conduction_states_at_300_K_per_cm3": 1.8e+21, "conduction_bottom_at": "near k = (0.13, 0.46, 0.35)", "distance_to_the_next_conduction_band_eV": 0.12, "hole_mass_mₑ": 5.1, "hole_masses_by_direction_mₑ": {"at 3° from a": 2.1, "at 16° from [01−1]": 9.1, "at 11° from [1−1−1]": "over 50"}, "hole_density_of_states_mass_mₑ": 8.3, "effective_density_of_valence_states_at_300_K_per_cm3": 6e+20, "valence_top_at": "zone-boundary point k = (0.5, 0.5, 0)", "distance_to_the_next_valence_band_eV": 0.03}, "structure": {"cell": {"a": 5.74, "b": 7.407, "c": 9.586, "alpha": 79.56, "beta": 77.72, "gamma": 81.35}, "sites": [["C", "2i", 0.0134, 0.2623, 0.428], ["C", "2i", 0.0942, 0.0554, 0.4497], ["C", "2i", 0.2013, 0.3763, 0.3298], ["C", "2i", 0.2036, 0.1718, 1.0054], ["C", "2i", 0.2782, 0.0797, 0.777], ["C", "2i", 0.3373, 0.3389, 0.9463], ["C", "2i", 0.4172, 0.2425, 0.7093], ["H", "2i", 0.0253, 0.6875, 0.4674], ["H", "2i", 0.0105, 0.2072, 1.0051], ["H", "2i", 0.0885, 0.1177, 0.7678], ["H", "2i", 0.1351, 0.0081, 0.3444], ["H", "2i", 0.1545, 0.7094, 0.6127], ["H", "2i", 0.1441, 0.4411, 0.7786], ["H", "2i", 0.2289, 0.1205, 0.1158], ["H", "2i", 0.2628, 0.0284, 0.4899], ["H", "2i", 0.2602, 0.4529, 1.006], ["H", "2i", 0.352, 0.9601, 0.7231], ["H", "2i", 0.4007, 0.2876, 0.5964], ["H", "2i", 0.3932, 0.7914, 0.2849], ["H", "2i", 0.4271, 0.5103, 0.7468], ["H", "2i", 0.4734, 0.6955, 0.047], ["O", "2i", 0.133, 0.5194, 0.2476], ["O", "2i", 0.2952, 0.0246, 0.9248], ["O", "2i", 0.4182, 0.3244, 0.3382], ["N", "2i", 0.3239, 0.3982, 0.7915]], "relaxed_in": "r²SCAN+rVV10", "starting_structure": "a measured one from the Crystallography Open Database"}, "ground_state": {"method": "r²SCAN+rVV10", "program": "dft", "energy_above_hull_meV_per_atom": 130, "magnetic_order": "none"}, "notes_on_the_results": {"notes": ["Electrons, whose edge lies at a point near k = (0.13, 0.46, 0.35): 18.4 mₑ at 16° from [10−1], 25.0 at 18° from b and 54 at 24° from [1−11], with a harmonic mean of 26.6. Their density-of-states mass, with all bands and valleys, is 17.1 mₑ. At the edge's own wavevector, the next band lies 0.33 eV higher. Among the states within 0.1 eV of the edge, that vertical distance falls to about 0.12 eV.", "Holes, whose edge lies at the zone-boundary point k = (0.5, 0.5, 0): 2.11 mₑ at 3° from a, 9.10 at 16° from [01−1] and 190 at 11° from [1−1−1], with a harmonic mean of 5.10. Their density-of-states mass, with all bands and valleys, is 8.31 mₑ. At the edge's own wavevector, the next band lies 0.16 eV lower. Among the states within 0.1 eV of the edge, that vertical distance falls to about 0.03 eV."], "on_the_method": {"known_error": "We have no test on crystals of molecules or on bands as narrow as its electrons' and holes', whose masses depend strongly on the functional, and whose real carriers often hop as small polarons."}}, "run_times": {"this_property": ["r²SCAN+rVV10 single point with band energies, 5 runs (50 atoms, 24 k-points): from 8 s (bands at 2 k-points) to 28 s (bands at 320 k-points) on 16 vCPUs (AMD EPYC), summing to 92 s.", "BoltzTraP2, band interpolation and Boltzmann transport (50 atoms, 7 bands, 327 irreducible k-points): 4 s on 4 vCPUs (AMD EPYC).", "Together these used 25 vCPU-minutes."]}}